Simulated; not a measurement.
{"formula": "YNbO2(SeO3)2", "space_group": "Cmce", "property": "dielectric response", "method": {"name": "r²SCAN perturbation theory, at 0 K", "program": "dft"}, "notes": ["The indices and the reflectance, at normal incidence, hold well below the gap and above the vibrations, and the polarisability is by Clausius and Mossotti's relation. A single permittivity is a mean over directions, and the single index and the reflectance follow from the mean electronic permittivity. The principal indices are listed lowest first, and the birefringence is their spread.", "Tensors have x along a and y in the plane of a and b, and a Born tensor is that of the atom at its site's listed position, with a row for each direction of the field. An element's sites are numbered in the structure's order.", "The listed frequencies are harmonic, at Γ and transverse, with each degenerate set given once, and a negative one is imaginary. Stability away from Γ wasn't calculated.", "The remaining notes are on the crystal's structure and ground state.", "The gap in r²SCAN is typically 20 to 30% too narrow, by our tests."], "structure": {"cell": {"a": 7.582, "b": 7.964, "c": 21.573}, "sites": [["Y", "8d", 0.246, 0, 0], ["Nb", "8e", 0.25, -0.0016, 0.25], ["Se", "8f", 0, 0.147, 0.1326], ["Se", "8f", 0, 0.1851, 0.4026], ["O", "8e", 0.25, 0.2729, 0.25], ["O", "8f", 0, 0.0138, 0.5655], ["O", "8f", 0, 0.0241, 0.2713], ["O", "8f", 0, 0.0753, 0.0581], ["O", "16g", 0.1759, 0.0295, 0.1581], ["O", "16g", 0.1753, 0.2469, 0.9459]], "relaxed_in": "r²SCAN", "starting_structure": "a calculated one from the Materials Cloud three-dimensional crystals database, as copied in the data set Massive Atomic Diversity"}, "values": {"static_permittivity": null, "electronic_permittivity": 4.12, "ionic_permittivity": null, "refractive_index": 2.03, "principal_refractive_indices": [1.932, 1.966, 2.181], "birefringence": 0.25, "reflectance_below_the_gap": 0.115, "electronic_polarisability_Å3_per_formula_unit": 19.8, "static_permittivity_tensor": null, "electronic_permittivity_tensor": [[4.76, 0, 0], [0, 3.87, 0], [0, 0, 3.73]], "born_charges_e": [{"site": "Y", "mean": 4.01, "tensor": [[4.04, 0, 0], [0, 3.9, 0.16], [0, 0.27, 4.1]]}, {"site": "Nb", "mean": 7.42, "tensor": [[9.86, 0, 0.47], [0, 7.16, 0], [0.43, 0, 5.25]]}, {"site": "Se1", "mean": 3.19, "tensor": [[3.72, 0, 0], [0, 2.15, 0.01], [0, -0.56, 3.71]]}, {"site": "Se2", "mean": 2.81, "tensor": [[3.45, 0, 0], [0, 2.74, 0.01], [0, -0.03, 2.23]]}, {"site": "O1", "mean": -2.62, "tensor": [[-1.32, 0, -0.04], [0, -5.52, 0], [-0.02, 0, -1.01]]}, {"site": "O2", "mean": -1.73, "tensor": [[-1.71, 0, 0], [0, -2.04, 0.89], [0, 0.1, -1.43]]}, {"site": "O3", "mean": -3.28, "tensor": [[-7.27, 0, 0], [0, -1.21, -0.07], [0, -0.08, -1.37]]}, {"site": "O4", "mean": -2.05, "tensor": [[-1.74, 0, 0], [0, -1.15, -0.25], [0, -1.01, -3.26]]}, {"site": "O5", "mean": -2.06, "tensor": [[-2.45, 0.89, -1.12], [0.22, -1.15, 0.3], [-0.93, 0.76, -2.57]]}, {"site": "O6", "mean": -1.82, "tensor": [[-2.06, 0.33, -1.08], [0.46, -1.87, 0.5], [-0.35, 0.11, -1.53]]}], "infrared_active_frequencies_cm-1": [-125, 34, 52, 53, 63, 75, 86, 89, 140, 154, 156, 159, 160, 172, 181, 188, 190, 196, 200, 233, 234, 238, 246, 262, 273, 274, 296, 297, 317, 325, 371, 372, 395, 403, 420, 428, 430, 437, 456, 464, 476, 506, 514, 551, 645, 659, 659, 670, 678, 704, 751, 801, 823, 829, 833], "permittivity_that_each_adds": null, "other_optical_frequencies_cm-1": [-125, 44, 49, 50, 51, 66, 73, 115, 117, 118, 121, 129, 134, 139, 142, 146, 148, 154, 161, 171, 173, 175, 179, 183, 192, 195, 196, 197, 198, 217, 241, 243, 245, 246, 250, 251, 266, 268, 271, 273, 274, 277, 292, 294, 298, 325, 345, 366, 371, 373, 378, 391, 403, 414, 415, 432, 446, 456, 457, 460, 482, 484, 505, 516, 521, 527, 549, 637, 637, 645, 678, 681, 681, 704, 721, 721, 738, 738, 759, 765, 825, 832, 842, 842, 951, 951], "highest_polar_longitudinal_frequency_cm-1": 858}, "ground_state": {"method": "r²SCAN", "program": "dft", "energy_above_hull_meV_per_atom": 0, "magnetic_order": "none"}, "notes_on_the_results": {"notes": ["The static permittivity is too unsure to count as a result. A vibration at Γ is imaginary, at 125i cm⁻¹, so in r²SCAN the crystal would distort, unless zero-point motion or heat holds it. The ions' response holds only at a minimum. Moving the atoms along the vibration at 125i cm⁻¹ would lower the space group to Aea2. From the electrons and the real vibrations alone, the static permittivity would be 28.8 along a, 9.87 along b and 13.3 along c, with a mean of 17.3. That leaves out a polar vibration that came out imaginary or at zero, so a real crystal's value may be far higher for a field along that vibration's dipole.", "The lowest optical vibration's kinetic energy is 59% Nb and 39% O, and the highest one's 96% O.", "By site, the lowest vibration's kinetic energy is 59% Nb, 15% O3 and 15% O1.", "The structure's symmetry forbids piezoelectricity."], "on_the_method": {"known_error": "In our tests against measurements, in r²SCAN, electronic permittivities under 5, in transition metals' compounds, were typically 10% off (4 crystals)."}}, "run_times": {"this_property": ["r²SCAN DFPT Γ-point phonons, permittivity and Born charges with their ground state (48 atoms, 24 k-points, further k-points of its own for the field's response): 11 s on one H100 GPU."]}}